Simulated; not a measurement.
{"formula": "As2Se2S", "space_group": "C2/m", "property": "self-trapping of a carrier as a small polaron", "of": {"carrier": "hole"}, "method": {"name": "r²SCAN+rVV10 supercell at one k-point, searched from several distortions in PBEsol, with the carrier's self-interaction avoided by taking its energy from an orbital of the distorted, neutral cell and its forces from a run with a twentieth of it", "program": "VASP 6.6.1, with our DFT code for the permittivities", "known_error": "In 34 cases in oxides and halides, of which only three were free holes, it agreed with measurement on whether a carrier traps itself."}, "notes": ["Only a few of the crystal's bonds and sites were distorted, so a trap elsewhere isn't ruled out."], "caution": "The crystal's structure or ground state is in some doubt; see the notes after the results.", "structure": {"cell": {"a": 13.73, "b": 3.672, "c": 9.455, "beta": 95.85}, "sites": [["As", "4i", 0.1076, 0, 0.4223], ["As", "4i", 0.2938, 0, 0.8689], ["Se", "4i", 0.2672, 0, 0.3302], ["Se", "4i", 0.4758, 0, 0.7204], ["S", "4i", 0.1431, 0, 0.9568]], "relaxed_in": "r²SCAN+rVV10", "starting_structure": "a calculated one, made by putting other elements into a structure from the Materials Project or the Crystallography Open Database and relaxing it with the learned potential PET-OMat"}, "values": {"trapping_energy_eV": 0.0}, "ground_state": {"method": "r²SCAN+rVV10", "program": "our DFT code", "energy_above_hull_meV_per_atom": 36, "magnetic_order": "none"}, "notes_on_the_results": {"notes": ["The supercell has 50 atoms, and its images lie 9.5 Å apart. In that cell, at one mean-value k-point, away from Γ, VASP relaxed six starting distortions with PBEsol, in which none bound the hole, and then the likeliest of them with r²SCAN+rVV10. In r²SCAN+rVV10, at that k-point, the undistorted cell's highest filled orbital is 51% on Se, 26% on S and 23% on As, counting only what lies within spheres about the atoms.", "No self-trapped hole was found. From the likeliest starting structure it spread too far to count as localised in both functionals, even when the forces that it exerts on the atoms were artificially increased. So the trapping energy is given as 0. A large polaron, wider than the cell, isn't ruled out.", "A starting distortion around a single atom was calculated for Se, As and S. A lower state may have been missed, since the starting structures covered one of the two sites of As.", "The remaining notes are on the crystal's structure and ground state.", "Another structure of this formula, one from our own calculations in space group P1, whose strongest bonds, judged by their lengths, form layers, lies 34 meV per atom below the crystal.", "At its size, the gap in r²SCAN+rVV10 is typically 20 to 40% too narrow, by our tests, and can be under half the real one."]}, "run_times": {"this_property": ["Our DFT code, r²SCAN single point, 2 runs (10 atoms): 9 s (40 k-points) and 16 s (160 k-points) on 4 vCPUs (AMD EPYC).", "Our DFT code, r²SCAN single point with band energies (10 atoms, 108 k-points, bands at 159 k-points): 14 s on 16 vCPUs (AMD EPYC).", "Our DFT code, r²SCAN single point with band energies, 3 runs (10 atoms, 108 k-points): from 14 s (bands at 20 k-points) to 19 s (bands at 55 k-points) on 4 vCPUs (AMD EPYC), summing to 47 s.", "Our DFT code, r²SCAN DFPT Γ-point phonons, permittivity and Born charges with their ground state (10 atoms, 108 k-points, 525-point k-mesh for the density and further k-points of its own for the field's response): 4.3 min on 16 vCPUs (AMD EPYC).", "Our DFT code, r²SCAN DFPT Γ-point phonons with their ground state (10 atoms, 432 k-points): 2.0 min on 16 vCPUs (AMD EPYC).", "pydefect, finite-size charge corrections: 5 s on 4 vCPUs (AMD EPYC)."]}}